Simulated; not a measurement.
{"formula": "KFeO2", "space_group": "Pbca", "property": "relaxed structure and ground state", "method": {"name": "BLYP", "program": "dft", "in_general": "The crystal is relaxed with density functional theory in a plane-wave PAW code, using BLYP, a GGA functional, with spin. DFT starts from a learned potential's guess (PET-MAD or PET-OMat) where that lies near the starting structure, and from the starting structure too where the guess goes far. A few collinear magnetic orders are tried wherever a moment survives, and the relaxation keeps the starting symmetry unless such an order lowers it. All this is at 0 K, for perfectly ordered crystals, without zero-point energy, spin–orbit coupling, a Hubbard U or long-range dispersion forces."}, "values": {"volume_Å3_per_atom": 16.59, "density_g_per_cm3": 3.18, "formation_energy_eV_per_atom": -1.686, "band_gap_eV": 1.65, "least_direct_gap_eV": 1.65, "magnetic_order": "antiferromagnetic", "net_spin_moment_μB_per_formula_unit": 0.0, "largest_atomic_spin_moment_μB": 3.22}, "structure": {"cell": {"a": 5.757, "b": 11.498, "c": 16.04}, "sites": [["K", "8c", 0.1686, 0.233, 0.1883], ["K", "8c", 0.2603, 0.0011, 0.5641], ["Fe", "8c", 0.1959, 0.2331, 0.4381], ["Fe", "8c", 0.2285, 0.5124, 0.8126], ["O", "8c", 0.0773, 0.5193, 0.2216], ["O", "8c", 0.1191, 0.7272, 0.0309], ["O", "8c", 0.2028, 0.5847, 0.4035], ["O", "8c", 0.2387, 0.1673, 0.8467]], "relaxed_in": "BLYP", "starting_structure": "a measured one from the Crystallography Open Database", "before_relaxation": {"space_group": "Pbca", "cell": {"a": 5.577, "b": 11.227, "c": 15.89}, "sites": [["K", "8c", 0.184, 0.238, 0.18], ["K", "8c", 0.242, 0.008, 0.572], ["Fe", "8c", 0.215, 0.237, 0.435], ["Fe", "8c", 0.243, 0.506, 0.817], ["O", "8c", 0.068, 0.519, 0.216], ["O", "8c", 0.091, 0.711, 0.017], ["O", "8c", 0.157, 0.584, 0.404], ["O", "8c", 0.218, 0.169, 0.839]]}}, "measured": ["Measured at an unlisted temperature: a = 5.577 Å, b = 11.227 Å and c = 15.890 Å (Tomkowicz and Szytuła, Journal of Physics and Chemistry of Solids 38, 1117, 1977; COD 1530885). The relaxed volume is 6.7% larger. In the measured cell, the relaxed fractional coordinates put the farthest atom 0.33 Å from its measured place. One K atom's 2 nearest K in the measured crystal lie at a mean of 3.31 Å, and in the relaxed one the same atoms lie at a mean of 3.53 Å. One K atom's nearest Fe in the measured crystal lies at 3.19 Å, and in the relaxed one those two lie 3.39 Å apart. Either the calculation or the measurement may be at fault, since published coordinates are often much less sure than the cell."], "notes_on_the_results": {"notes": ["Relaxed KFeO₂: space group Pbca, 64 atoms in the primitive cell, 16.59 Å³ per atom, 3.18 g/cm³", "Neighbours: K1 has 8 O at 2.78 to 3.52 Å, 3 K (1 at 3.37 and 2 at 3.49 Å) and 2 Fe at 3.39 and 3.47 Å [2 more O at 3.91 to 3.92 Å]. K2 has 6 O (4 at 2.75 to 2.80 and 2 at 3.24 to 3.40 Å), 2 Fe at 3.37 and 3.44 Å and 2 K at 3.37 and 3.44 Å [2 more O at 3.64 to 3.72 Å]. Fe1 and Fe2 have 4 O at 1.87 to 1.89 Å [FeO₄ tetrahedron, angles 106 to 113°]. O1 and O3 have 2 Fe at 1.87 to 1.89 Å (134 to 138° apart) and 4 K at 2.75 to 3.40 Å. O2 and O4 have 2 Fe at 1.87 to 1.89 Å (138 to 145° apart) and 3 K (2 at 2.78 to 2.82 and 1 at 3.24 to 3.52 Å). The shortest Fe–Fe distance is 3.47 Å.", "DFT ends in this structure both from the starting structure and from a learned potential's guess.", "Formation energy: −1.686 eV per atom, from bcc K (space group Im-3m), ferromagnetic bcc Fe (space group Im-3m) and O₂ molecules.", "Magnetism: antiferromagnetic, with no net moment. Spins are opposed in all of the Fe1–Fe2 pairs at 3.47 Å and in all of the Fe2–Fe2 pairs at 3.51 Å. The spins form alternating (001) layers, 2.0 Å apart. The pairs that O bridges at over 140° are Fe–O–Fe at 3.58 Å (145°), all opposed. The moments within atomic spheres, whose radii are about 0.4 of each atom's shortest bond and so grow with it, are Fe1 ±3.22, Fe2 ±3.20 μB.", "This is the lowest state found from 85 collinear starts. On the structure relaxed from parallel spins, rougher runs with fewer k-points give the states these energies in meV per Fe, by the share of pairs that are opposed: this order (all of Fe1–Fe2 at 3.50 Å, all of Fe2–Fe2 at 3.55 Å, all of Fe1–Fe1 at 3.56 Å and none of Fe2–Fe2 at 5.80 Å), −572; 3/4 of Fe1–Fe2 at 3.50 Å, all of Fe2–Fe2 at 3.55 Å, all of Fe1–Fe1 at 3.56 Å and none of Fe2–Fe2 at 5.80 Å, −508; 3/4 of Fe1–Fe2 at 3.50 Å, all of Fe2–Fe2 at 3.55 Å, all of Fe1–Fe1 at 3.56 Å and 1/4 of Fe2–Fe2 at 5.80 Å, −508; parallel, 0. With each relaxed and with the full k-points, this state lies 630 meV per Fe below parallel spins. The list leaves out further states, from −506 up.", "Band gap (BLYP): 1.65 eV, direct, at a point near k = (0.43, 0, 0). Here k is in the reciprocal axes of the conventional cell."]}, "run_times": {"this_calculation": ["The learned potential PET-OMat, first guess at the structure, which DFT may not use (64 atoms): 15 s on 4 vCPUs (AMD EPYC).", "BLYP single point, 3 runs (64 atoms): from 26 s (16 k-points, light settings) to 87 s (8 k-points, spin-polarised) on 4 vCPUs (AMD EPYC), summing to 3.2 min.", "BLYP single point, 89 runs (spin-polarised): from 18 s (64 atoms, 16 k-points, light settings) to 92 s (64 atoms, 40 k-points) on 16 vCPUs, summing to 63 min.", "BLYP relaxation, 3 runs (64 atoms, spin-polarised): from 46 s (8 k-points, 5 steps) to 2.1 min (16 k-points, 6 steps) on 16 vCPUs (Intel Xeon), summing to 4.4 min.", "BLYP single point with band energies, 2 runs (64 atoms, 40 k-points, spin-polarised): 3.4 min (bands at 39 k-points) and 4.5 min (bands at 13 k-points) on 16 vCPUs (Intel Xeon).", "Together these used 20 vCPU-hours."]}}